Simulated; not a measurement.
{"formula": "HgCr2S4", "space_group": "Fd-3m", "property": "the band gap in LAK, TASK, mTASK or HLE17, semilocal stand-ins for a hybrid", "method": {"name": "a meta-GGA made for gaps, starting from the crystal as relaxed in r²SCAN", "program": "VASP 6.6.1", "settings": {"functional": "TASK"}, "run_in": "TASK", "in_general": "Each meta-GGA is self-consistent on the ground state's structure and magnetic order, without spin–orbit coupling. In our tests against measured gaps, mean errors for s–p semiconductors and wide-gap insulators were: TASK +0.1 and −0.5 eV, mTASK +0.4 and +0.5, LAK −0.2 and −2.4, HLE17 −0.3 and −1.7, and r²SCAN −0.6 and −2.5. All were low for oxides with empty d shells, and TASK averaged −0.7 in oxides and fluorides. VASP gives the levels, and our own scripts find the band edges. Any check in GPAW calls Libxc through a wrapper of our own for LAK and HLE17, and makes some of its PAW files afresh."}, "values": {"band_gap_in_TASK_in_eV": 0.73, "excess_of_the_least_direct_gap_over_the_band_gap_in_TASK_in_eV": 0.25}, "structure": {"origin_choice": 2, "cell": {"a": 10.295}, "sites": [["Hg", "8a", 0.125, 0.125, 0.125], ["Cr", "16d", 0.5, 0.5, 0.5], ["S", "32e", 0.2658, 0.2658, 0.2658]], "relaxed_in": "r²SCAN", "starting_structure": "a calculated one from the Materials Project"}, "notes_on_the_results": {"notes": ["Band gap in TASK, by VASP, on the structure and in the magnetic order that r²SCAN gave: 0.73 eV, from the top of the valence bands at a point near k = (0.17, 0.17, 0) in the majority spin to the bottom of the conduction bands at Γ in the other. At their nearest, the two edges' k-points lie 0.14 Å⁻¹ apart. The least direct gap within one spin is 0.98 eV, at Γ. Here k is in the reciprocal axes of the conventional cell.", "Band gap in r²SCAN itself, by our DFT code in the ground state: 0.42 eV, from the top of the valence bands at a point near k = (0.22, 0.22, 0) in the majority spin to the bottom of the conduction bands at Γ in the other.", "Moments within atomic spheres in TASK: Cr 3.03 μB (r²SCAN has 2.80), S 0.18 μB (r²SCAN has 0.07)."]}, "run_times": {"this_calculation": ["VASP, TASK ground state and band-edge search, including its r²SCAN start (14 atoms, 4×4×4 k-mesh, spin-polarised): 17 min on 16 vCPUs (AMD EPYC)."]}}